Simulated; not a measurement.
{"formula": "La2RhIr3", "space_group": "R-3m", "property": "Bader charges", "method": {"name": "r²SCAN, with Bader's analysis of the density", "program": "our DFT code", "known_error": "In our tests on over 100 crystals, our DFT code's and VASP's mean charges of an element differed by 0.01 e in the median, and by about 0.3 e at most, in perchlorates, where our DFT code's match a calculation with all the electrons."}, "notes": ["A Bader charge is not an oxidation state: in a salt it's usually smaller, and in an alloy it also counts how the atoms share the space.", "Our own script averages the atoms' charges, and gives any maximum of the density on a bond between two like atoms of a non-metal or metalloid to those atoms.", "Electrons between the atoms, as in an electride, count as an atom's unless the density has a maximum there.", "The values leave out spin–orbit coupling."], "values": {"mean_charges_e": {"La": 1.46, "Rh": -0.51, "Ir": -0.8}, "mean_basin_volumes_Å3": {"La": 18.8, "Rh": 17.4, "Ir": 19.6}}, "structure": {"cell": {"a": 5.429, "c": 13.36}, "sites": [["La", "6c", 0, 0, 0.3755], ["Rh", "3a", 0, 0, 0], ["Ir", "9d", 0.5, 0, 0.5]], "relaxed_in": "r²SCAN", "starting_structure": "a calculated one from the Alexandria database"}, "ground_state": {"method": "r²SCAN", "program": "our DFT code", "energy_above_hull_meV_per_atom": 0, "magnetic_order": "none"}, "notes_on_the_results": {"notes": ["The remaining notes are on the crystal's structure and ground state.", "Spin–orbit coupling takes the ground state's density of states at the Fermi level from 0.36 to 0.49 per eV per atom."]}, "run_times": {"this_property": ["Our DFT code, r²SCAN single point with Bader charges (6 atoms, 9×9×9 k-mesh): 18 s on 4 vCPUs (AMD EPYC)."]}}